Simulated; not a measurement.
{"formula": "Sc5CuIn4", "space_group": "P4/mmm", "property": "relaxed structure and formation energy", "method": {"name": "r²SCAN", "program": "dft", "known_error": "On alloys and other crystals with few anions or none in our tests, it missed measured formation enthalpies by 0.05 eV per atom and volumes by 1.5% on average. Its competing phases and elements may have used any of our builds. Put on one zero, their energies agreed within 0.13 meV per atom in nine of ten, but about one magnetic run in fifty ended in another state."}, "notes": ["A learned potential took the relaxation's first steps, and DFT finished it. No distortion of lower symmetry was looked for, except any that an order of spins or orbitals brings, so the crystal may be unstable against one.", "The hull is built from a list of measured and predicted phases of these elements, in the same method. Most of those were relaxed by a learned potential and then loosely by DFT, which in a few left the potential's cell as it was.", "In our tests the cohesive energies of 22 transition metals missed by 0.4 eV per atom on average, and a compound carries its elements' errors in proportion.", "The states at the Fermi level are averaged over about 0.1 eV.", "A label such as Sc1 counts that element's sites, in the structure's order.", "The formation energy is relative to hcp Sc (ferromagnetic in r²SCAN, unlike the real metal; the moments lower that metal by about 40 meV per Sc atom), fcc Cu and tetragonal In.", "Our list of phases has no other structure of this formula, so none was compared.", "r²SCAN can give a metal moments that are too large, or that the real one lacks, and can choose the wrong order."], "caution": "Some of these results are doubtful; see the notes after them.", "values": {"formation_energy_eV_per_atom": -0.494, "energy_above_hull_meV_per_atom": 17, "cohesive_energy_eV_per_atom": 3.86, "band_gap_eV": 0.0, "states_at_fermi_level_per_eV_per_atom": 0.58, "unenhanced_sommerfeld_coefficient_mJ_per_K2_per_mol_of_atoms": 1.36, "density_g_per_cm3": 5.83, "volume_Å3_per_atom": 21.28, "magnetic_order": "ferrimagnetic", "kind_of_order_is_decided_in_this_method": false, "net_moment_μB_per_formula_unit": 0.5, "dimensions_of_bonding": 3, "is_polar": false, "nearest_neighbours_Å": {"Sc–Cu": 2.79, "Sc–In": 3.11}, "neighbours": {"Sc1": "8 In at 3.14 Å and 4 Sc at 3.26 Å [cuboctahedron]", "Sc2": "8 In (4 at 3.12 and 4 at 3.14 Å) and 4 Sc at 3.26 Å [cuboctahedron]", "Sc3": "4 Cu at 2.79 Å, 4 In at 3.11 Å and 5 Sc (1 at 3.14 and 4 at 3.26 Å)", "Cu": "8 Sc at 2.79 Å and 4 Cu at 3.26 Å", "In1": "8 Sc at 3.14 Å and 4 In at 3.26 Å [cuboctahedron]", "In2": "8 Sc (4 at 3.11 and 4 at 3.12 Å) and 4 In at 3.26 Å"}, "shortest_distances_of_other_pairs_Å": {"Cu–In": 3.66}, "lowest_mixture_of_other_formulas": [{"formula": "Sc5Cu2In4", "space_group": "Pnma", "share_of_atoms": 0.55, "formation_energy_eV_per_atom": -0.496, "structure_is_from": "OQMD"}, {"formula": "ScIn", "space_group": "P4/mmm", "share_of_atoms": 0.3, "formation_energy_eV_per_atom": -0.556, "structure_is_from": "the Materials Project"}, {"formula": "Sc2In", "space_group": "P6_3/mmc", "share_of_atoms": 0.15, "formation_energy_eV_per_atom": -0.477, "structure_is_from": "the Materials Project"}], "energy_above_that_mixture_meV_per_atom": 17}, "structure": {"cell": {"a": 3.255, "c": 20.084}, "sites": [["Sc", "1a", 0, 0, 0], ["Sc", "2g", 0, 0, 0.2126], ["Sc", "2g", 0, 0, 0.4218], ["Cu", "1d", 0.5, 0.5, 0.5], ["In", "2h", 0.5, 0.5, 0.1064], ["In", "2h", 0.5, 0.5, 0.3176]], "relaxed_in": "r²SCAN", "before_relaxation": {"source": "a calculated one from the Alexandria database", "space_group": "P4/mmm", "cell": {"a": 3.318, "c": 19.639}, "sites": [["Sc", "1a", 0, 0, 0], ["Sc", "2g", 0, 0, 0.2104], ["Sc", "2g", 0, 0, 0.4195], ["Cu", "1d", 0.5, 0.5, 0.5], ["In", "2h", 0.5, 0.5, 0.1055], ["In", "2h", 0.5, 0.5, 0.3159]]}}, "notes_on_the_results": {"notes": ["The relaxed crystal is itself among the listed phases, one from Alexandria.", "The magnetic order is undecided, since the lowest states are too close to rank with confidence."]}, "run_times": {"relaxation_and_ground_state": ["The learned potential PET-MAD, first guess at the structure, which DFT may not use (10 atoms): 14 s on 4 vCPUs (AMD EPYC).", "r²SCAN single point, 7 runs (10 atoms): from 11 s (200 k-points, light settings) to 26 s (242 k-points, spin-polarised, light settings) on 4 vCPUs (AMD EPYC), summing to 2.3 min.", "r²SCAN single point, 10 runs (spin-polarised): from 15 s (20 atoms, 144 k-points, light settings) to 30 s (20 atoms, 100 k-points, light settings) on 16 vCPUs, summing to 3.3 min.", "r²SCAN relaxation (10 atoms, 196 k-points, spin-polarised, 4 steps): 17 s on 16 vCPUs (AMD EPYC).", "r²SCAN single point, 4 runs (20 atoms, spin-polarised, light settings): from 25 s (121 k-points) to 28 s (100 k-points) on 16 vCPUs (AMD EPYC), summing to 1.8 min.", "r²SCAN single point with band energies (10 atoms, 484 k-points, bands at 126 k-points, spin-polarised): 23 s on 16 vCPUs (AMD EPYC).", "Together these used 1.7 vCPU-hours."]}}